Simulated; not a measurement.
{"formula": "Sr2MnSnO6", "space_group": "P4/mmm", "property": "Bader charges", "method": {"name": "r²SCAN+U (U = 1.7 eV on Mn), with Bader's analysis of the density", "program": "our DFT code", "known_error": "In our tests on over 100 crystals, our DFT code's and VASP's mean charges of an element differed by 0.01 e in the median, and by about 0.3 e at most, in perchlorates, where our DFT code's match a calculation with all the electrons."}, "notes": ["Sites are numbered by element in the order of the structure's list, and are given only where an element's atoms differ by 0.05 e or more.", "A Bader charge is not an oxidation state: in a salt it's usually smaller, and in an alloy it also counts how the atoms share the space.", "Our own script averages the atoms' charges, and gives any maximum of the density on a bond between two like atoms of a non-metal or metalloid to those atoms.", "The values leave out spin–orbit coupling.", "The remaining notes are on the crystal's structure and ground state.", "In our tests on oxides, the gap in r²SCAN with a U missed measured ones by 0.5 eV on average, and was about as often too wide as too narrow.", "r²SCAN+U can choose the wrong magnetic order, or give one to a crystal that really has none."], "caution": "The crystal's structure or ground state is in some doubt; see the notes after the results.", "structure": {"cell": {"a": 3.942, "c": 7.879}, "sites": [["Sr", "2g", 0, 0, 0.2349], ["Mn", "1c", 0.5, 0.5, 0], ["Sn", "1d", 0.5, 0.5, 0.5], ["O", "2e", 0, 0.5, 0.5], ["O", "2f", 0, 0.5, 0], ["O", "2h", 0.5, 0.5, 0.2367]], "relaxed_in": "r²SCAN+U (U = 1.7 eV on Mn)", "starting_structure": "a calculated one from the Alexandria database"}, "values": {"mean_charges_e": {"Sr": 1.63, "Mn": 2.01, "Sn": 2.66, "O": -1.32}, "charges_of_unlike_sites_e": {"O1": -1.41, "O2": -1.24, "O3": -1.32}, "mean_basin_volumes_Å3": {"Sr": 15.7, "Mn": 6.8, "Sn": 8.8, "O": 12.6}}, "ground_state": {"method": "r²SCAN+U", "program": "our DFT code", "energy_above_hull_meV_per_atom": 62, "magnetic_order": "antiferromagnetic"}, "notes_on_the_results": {"notes": ["The remaining notes are on the crystal's structure and ground state.", "Another structure of this formula, one from the Materials Project in space group Fm-3m, lies 20 meV per atom below the crystal."]}, "run_times": {"this_property": ["Our DFT code, r²SCAN+U single point with Bader charges (20 atoms, 400 k-points, spin-polarised): 40 s on 16 vCPUs (AMD EPYC)."]}}